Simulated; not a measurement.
{"formula": "Al2SnS4", "space_group": "Cccm", "property": "electric field gradients and quadrupole couplings", "method": {"name": "r²SCAN", "program": "dft", "known_error": "In our tests on 74 crystals, 83 quadrupole couplings of various elements lay typically 10% from the measured ones, and within 25% four times in five, though small ones can be far off."}, "notes": ["The gradients are for atoms at rest. Vzz is the tensor's principal value of largest size. A coupling is the size of eQVzz/h, for the isotope's tabulated quadrupole moment Q (Stone, IAEA, INDC(NDS)-0833, 2021). A site's number counts its element's sites in the structure's order.", "Spin–orbit coupling is left out, which can move the gradients at and beside Sn. In our tests it moved some heavy elements' by next to nothing, and Bi's in Bi₂Se₃ by over half.", "The remaining notes are on the crystal's structure and ground state.", "The gap in r²SCAN is typically 20 to 30% too narrow, by our tests."], "structure": {"cell": {"a": 5.939, "b": 10.338, "c": 10.358}, "sites": [["Al", "8l", 0.0013, 0.2622, 0], ["Sn", "4a", 0, 0, 0.25], ["S", "8k", 0.25, 0.25, 0.1651], ["S", "8l", 0.2312, 0.9141, 0]], "relaxed_in": "r²SCAN", "starting_structure": "a guess, made by putting other elements into another crystal's structure, and relaxing or resizing it with learned potentials"}, "values": {"sites": {"Al": {"Vzz_1e21_V_per_m2": -1.31, "asymmetry": 0.34, "Vzz_axis": "at 28° to its shortest bond (to S)", "isotope": "27Al", "quadrupole_coupling_size_MHz": 4.63, "highest_NQR_line_MHz": 1.36}, "Sn": {"Vzz_1e21_V_per_m2": 3.11, "asymmetry": 0.75}, "S1": {"Vzz_1e21_V_per_m2": 3.0, "asymmetry": 0.5, "isotope": "33S", "quadrupole_coupling_size_MHz": 5.04, "highest_NQR_line_MHz": 2.62}, "S2": {"Vzz_1e21_V_per_m2": 2.8, "asymmetry": 0.2, "isotope": "33S", "quadrupole_coupling_size_MHz": 4.7, "highest_NQR_line_MHz": 2.37}}}, "ground_state": {"method": "r²SCAN", "program": "dft", "energy_above_hull_meV_per_atom": 38, "magnetic_order": "none"}, "notes_on_the_results": {"notes": ["By Löwdin's projections, Al's p orbital along the axis of Vzz holds 0.54 electrons, and the two across it 0.53 each on average. These counts move charge from anions to cations, so they compare only between sites with like neighbours, and to about 0.03 electron. In our tests an imbalance of under 0.2 electron followed the gradient poorly."]}, "run_times": {"this_property": ["r²SCAN single point with electric field gradients (14 atoms, 120 k-points): 11 s on 4 vCPUs (AMD EPYC).", "r²SCAN single point (14 atoms, 120 k-points): 14 s on 4 vCPUs (AMD EPYC).", "Together these used 1.7 vCPU-minutes."]}}